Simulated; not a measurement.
{"defect": "a vacancy of O", "place": "7.9 Å from the electrode's outer plane at interface 1, in the amorphous HfO₂", "stack": "amorphous HfO₂ between W(110) electrodes with 6.2 more O per nm²", "series": ["A vacancy of O, in a stack of amorphous HfO₂ between W(110) electrodes with 6.2 more O per nm², by its depth"], "model": "The clean cell has 250 atoms and an area of 114 Å², with sides of 10.4 and 11.0 Å. It repeats the electrode and the oxide with no vacuum, so it's a shorted capacitor with two interfaces, whose outer planes of metal are 19.9 Å apart. The electrode is 5 atomic planes of bcc W(110). It has r²SCAN's lattice. The oxide has 7 O atoms beyond its formula for each interface. So thin a glass lies partly in layers along the electrodes. The learned potential PET-MAD melted the oxide and cooled it over 19 ps to its bulk's density, with springs that kept the electrode whole and the layers from mixing. r²SCAN took the lowest of 3 such stacks, tried 28 local disturbances on it (none of the last round lowered it by over 0.06 eV), and relaxed its atoms and period. It is one model, and a real interface has many structures. A barrier comes from a straight line through the oxide's inner potentials, extended towards the metal, though in a glass they can bend. ", "method": "Plane-wave PAW DFT, with waves that fade out about a cutoff of 510 eV and end at 561, a shifted 2×2×1 k-mesh and 0.2 eV of Gaussian smearing, extrapolated to none. The meta-GGA r²SCAN and the screened hybrid HSE06 each relaxed all the atoms, and the meta-GGA LAK is a single point on r²SCAN's structures. Each functional's last run had a search for lower electronic states, and a free spin unless a note says otherwise. A hybrid gives the oxide the widest gap of these, and is the least suited to the metal. The learned potential PET-MAD relaxed 9 starts at this site. r²SCAN relaxed 3 of the resulting forms and the unrelaxed site, and then the lowest with its ions moved as for a higher and a lower charge. HSE06 began from r²SCAN's lowest, from any near rival of another charge, from the unrelaxed site, and with those moves if a level lay near the Fermi level. Before r²SCAN's lowest form was chosen, another learned potential relaxed 64 distortions of the best so far, and r²SCAN relaxed 3 of the new forms that it gave. The lattice is the clean stack's. Every formation energy includes r²SCAN's step to a 4×4×1 mesh, which is +0.00 eV. The oxide's band edges are its bulk's in the same functional, lined up by the potential at its inner atoms. A glass's lie in the tails of its bands. The cell is neutral, so any charge on the defect comes from the electrodes, whose Fermi level sets it. Every value is for this cell's 8.8 × 10¹³ defects per cm², with no correction to a lone defect. Inside the oxide that density favours smaller charges, lowers a positive defect's levels and raises a negative one's. No value has vibrations or temperature.", "known_errors": "Against 10 measured barriers for electrons, in stacks with stoichiometric interfaces, HSE06 was 1.34 eV off on average (42% of their size), mostly too low. That failed our check, as it did no better between like cases than predicting no change. Against 8 measured barriers for electrons, in stacks with oxidised interfaces, HSE06 was 0.80 eV off on average (25% of their size), mostly too low. That failed our check, as it did no better between like cases than predicting no change. A defect's shift of the barrier had the measured sign in 9 of 9 cases in HSE06, as a median over sites, though 7 of those medians were under 0.1 eV. No formation energy or size of a shift was checked. Where this model's barriers differ from a real gate's, a defect inside the oxide can take another charge there, and its energy differs by about its charge times that. In r²SCAN, doubling the cell's area (at one k-point) lowered the formation energies of charged defects inside the oxide by 0.07 to 0.21 eV in HfO₂ (four cases, averaging 3.5% of their mean size) and by 0.4 to 0.5 eV in SiO₂ (three, 23%). It moved two in amorphous Al₂O₃ by −0.1 and +0.7 eV, the second of which had rebuilt the small cell's glass, and two at an interface by up to 0.06 eV. A harder search, from other random starts, agreed within 0.02 eV in 22 of 23 sampled cases, and lowered one O vacancy in a glass by 1.4 eV (23%). Both used only PET-MAD. Further starts from another learned potential lowered 5 of 50 cases by over 0.1 eV, by a median of 0.4 eV (19%) and up to 4.8, and the method says whether this case had those. No search annealed, so a lower form can still be missed, above all in a glass.", "notes": ["It's only metastable here: a relaxation in which the vacancy hopped or its surroundings rebonded gave a lower formation energy, of about 5.23 eV in HSE06 and about 5.10 eV in r²SCAN.", "In LAK charge +1 is only 0.01 eV higher, and may well be the lower for a lone defect.", "In r²SCAN charge 0 is only 0.08 eV higher."], "conventions": "A formation energy exchanges atoms with O₂ molecules. Edges and peaks count from the Fermi level, and the near atoms' places from the defect, with z rising through the oxide from interface 1 to 2. The barrier runs from the Fermi level to the oxide's conduction edge, and HSE06's is for its own relaxed stack. The bands' shift fades towards a far electrode because the two are shorted. A peak is one in the density of Kohn–Sham states on the oxide's atoms near the defect, between −5 and +2.8 eV, and isn't a charge transition level. An orbital of both spins that lay wholly on those atoms would count as two states. The defect's charge state counts from the clean site, and is inferred from the count of electrons, the spin and the electrode's gain of Bader electrons, where those agree. Other charge states are given if they were found within 0.7 eV in r²SCAN, or 0.35 in HSE06. The electrode's gain is a tenth to four fifths of the charge, since the oxide's polarisation offsets part of it, and its outer layer can take part. The energy of moving this site's O atom elsewhere is the vacancy's formation energy plus that of the O in its new place, in a separate cell with r²SCAN's structure, so the two don't interact. A negative scavenging energy means that the electrode's interior would take it. An O that is added at the interface often takes another's site and pushes that one along it or into the oxide, so its energy depends on this model's structure.", "the_site_in_the_clean_stack_in_r²SCAN": [{"atom": "O197", "bonds_angstrom": ["Hf 2.05", "Hf 2.09", "Hf 2.10"], "bader_charge": -1.33}], "formation_energy_eV": {"HSE06": 5.87, "LAK": 6.6, "r²SCAN": 6.42}, "inferred_charge_state": {"HSE06": "+1", "LAK": "0", "r²SCAN": "+1"}, "other_charge_states_found_eV_higher": {"LAK": {"+1": 0.01}, "r²SCAN": {"0": 0.08}}, "scavenging_energies_eV": {"between the electrode's inner atoms": {"HSE06": 6.45, "LAK": 7.08, "r²SCAN": 6.49}}, "moving_its_O_to_the_nearer_interface_eV": {"HSE06": 2.13, "LAK": 2.72, "r²SCAN": 2.4}, "agreement_of_the_functionals": {"formation_energy": "the same sign in all, with a spread of 0.73 eV, or 12% of its mean size"}, "relaxed_structure": {"HSE06": {"bonds_angstrom": {"Hf153": {"O231": 2.0, "O209": 2.04, "O150": 2.12, "O99": 2.18, "O88": 2.19, "O133": 2.21}, "Hf200": {"O132": 2.07, "O100": 2.08, "O183": 2.15, "O192": 2.16, "O213": 2.17, "O152": 2.18, "O99": 2.4}, "Hf151": {"O233": 2.07, "O148": 2.12, "O132": 2.19, "O179": 2.25, "O224": 2.27, "O115": 2.32, "O209": 2.58}}, "distances_across_the_vacancy_angstrom": {"Hf200–Hf151": {"now": 3.54, "clean": 3.27}, "Hf153–Hf151": {"now": 3.23, "clean": 3.35}, "Hf153–Hf200": {"now": 3.87, "clean": 3.86}}, "new_bonds_between_host_atoms_angstrom": {"O99–Hf200": 2.4, "Hf189–O192": 2.17}, "broken_bonds_angstrom": {"Hf122–O192": 3.27}, "largest_move_of_a_host_atom_angstrom": {"within 5 Å": 1.17, "beyond": 0.28}, "near_atoms_angstrom": {"O99": [-0.33, 0.18, 1.79], "O132": [0.98, 1.5, -0.6], "Hf153": [1.02, -1.36, 1.06], "Hf200": [-0.9, 1.88, 0.19], "Hf151": [0.97, -0.22, -1.96], "O179": [-0.9, -1.47, -1.87], "O213": [-2.24, 0.96, -1.24], "O133": [-1.01, -2.23, 1.23], "O231": [2.23, 0.13, 1.59], "O209": [-2.45, -0.66], "O192": [-2.61, 1.25], "Hf211": [-2.18, -0.7, 2.14], "O115": [3.03, -0.07, -0.9], "O100": [0.08, 2.73, 1.82], "O233": [-0.33, 0.75, -3.23], "Hf116": [2.91, 1.75, 0.35], "O183": [-0.94, 3.23, -1.49], "O88": [3.01, -2.27, 0.89], "O150": [1.25, -2.74, 2.66], "O148": [2.26, 0.89, -3.21], "O224": [2.3, -1.6, -3.17], "O152": [-2.1, 3.65, 0.61]}}, "r²SCAN": {"bonds_angstrom": {"Hf153": {"O231": 2.0, "O209": 2.06, "O99": 2.07, "O150": 2.1, "O88": 2.15, "O133": 2.23}, "Hf200": {"O132": 2.05, "O192": 2.07, "O100": 2.1, "O183": 2.13, "O213": 2.14, "O152": 2.14}, "Hf151": {"O233": 2.07, "O148": 2.1, "O132": 2.17, "O115": 2.2, "O179": 2.26, "O224": 2.29, "O209": 2.6}}, "distances_across_the_vacancy_angstrom": {"Hf200–Hf151": {"now": 3.48, "clean": 3.25}, "Hf153–Hf151": {"now": 3.38, "clean": 3.37}, "Hf153–Hf200": {"now": 4.09, "clean": 3.88}}, "new_bonds_between_host_atoms_angstrom": {"Hf122–O142": 2.28}, "broken_bonds_angstrom": {"O150–Hf205": 2.89}, "largest_move_of_a_host_atom_angstrom": {"within 5 Å": 0.56, "beyond": 0.17}}, "r²SCAN's other form, which is the lowest in LAK": {"bonds_angstrom": {"Hf153": {"O231": 1.99, "O99": 2.06, "O209": 2.08, "O88": 2.16, "O133": 2.22, "O150": 2.37}, "Hf200": {"O132": 2.04, "O100": 2.1, "O192": 2.1, "O183": 2.16, "O213": 2.18, "O152": 2.26}, "Hf151": {"O233": 2.08, "O148": 2.18, "O115": 2.19, "O132": 2.23, "O179": 2.27, "O224": 2.33, "O209": 2.58}}, "distances_across_the_vacancy_angstrom": {"Hf200–Hf151": {"now": 3.3, "clean": 3.25}, "Hf153–Hf151": {"now": 3.23, "clean": 3.37}, "Hf153–Hf200": {"now": 3.85, "clean": 3.88}}, "new_bonds_between_host_atoms_angstrom": {"Hf122–O142": 2.32}, "largest_move_of_a_host_atom_angstrom": {"within 5 Å": 0.54, "beyond": 0.15}}}, "other_minima_without_the_electronic_search": {"HSE06": [{"eV_higher": 0.26, "spin_in_the_oxide_muB": 1.0}, {"eV_higher": 0.35}], "r²SCAN": [{"eV_higher": 0.08}]}, "electrons": {"HSE06": {"oxide_edges_nearest_the_defect_in_the_clean_stack_eV": {"valence": -4.15}, "those_edges_as_the_layer_of_defects_shifts_them_eV": {"valence": -4.31, "conduction": 1.24}, "peaks_that_it_adds_in_that_gap": [{"eV": -0.72, "state": "filled", "states_on_the_near_atoms": 0.8, "mostly_on": ["Hf151", "Hf153", "O132"]}], "bader_electrons_gained_by_the_electrode": 0.34, "bader_charges": {"Hf153": 2.52, "Hf200": 2.73, "Hf151": 2.44}, "their_changes_from_the_clean_stack": {"Hf153": -0.23, "Hf200": -0.02, "Hf151": -0.3}, "spin_on_the_near_atoms_muB": 0.86, "shift_of_the_oxide's_bands_eV_by_distance_from_that_interface": {"4 Å": -0.11, "7 Å": -0.16, "11 Å": -0.26, "14 Å": -0.18, "16 Å": -0.12}}, "LAK": {"oxide_edges_nearest_the_defect_in_the_clean_stack_eV": {"valence": -3.51}, "those_edges_as_the_layer_of_defects_shifts_them_eV": {"valence": -3.49, "conduction": 1.1}, "peaks_that_it_adds_in_that_gap": [{"eV": -0.52, "state": "filled", "states_on_the_near_atoms": 1.7, "mostly_on": ["Hf153", "Hf151", "Hf200"]}], "bader_electrons_gained_by_the_electrode": -0.02, "bader_charges": {"Hf153": 2.28, "Hf200": 2.51, "Hf151": 2.28}, "their_changes_from_the_clean_stack": {"Hf153": -0.49, "Hf200": -0.25, "Hf151": -0.45}, "spin_on_the_near_atoms_muB": 0.0, "shift_of_the_oxide's_bands_eV_by_distance_from_that_interface": {"4 Å": 0.02, "7 Å": 0.02, "11 Å": 0.01, "14 Å": 0.01, "16 Å": 0.0}}, "r²SCAN": {"oxide_edges_nearest_the_defect_in_the_clean_stack_eV": {"valence": -3.4}, "those_edges_as_the_layer_of_defects_shifts_them_eV": {"valence": -3.61, "conduction": 0.84}, "peaks_that_it_adds_in_that_gap": [{"eV": -0.75, "state": "filled", "states_on_the_near_atoms": 0.8, "mostly_on": ["Hf153", "Hf151", "O132", "Hf200"]}, {"eV": 0.45, "state": "empty", "states_on_the_near_atoms": 0.7, "mostly_on": ["Hf153", "Hf200", "Hf151"]}], "bader_electrons_gained_by_the_electrode": 0.34, "bader_charges": {"Hf153": 2.44, "Hf200": 2.62, "Hf151": 2.47}, "their_changes_from_the_clean_stack": {"Hf153": -0.27, "Hf200": -0.1, "Hf151": -0.21}, "spin_on_the_near_atoms_muB": 0.86, "shift_of_the_oxide's_bands_eV_by_distance_from_that_interface": {"4 Å": -0.09, "7 Å": -0.21, "11 Å": -0.19, "14 Å": -0.16, "16 Å": -0.09}}}, "run_times": ["search of the defect's forms with the learned potential PET-MAD, 3 runs (249 to 251 atoms): 170 to 427 s each on 16 vCPUs (AMD EPYC, Intel Xeon).", "relaxation with r²SCAN, 15 runs (250 to 251 atoms): 175 to 1,103 s each on 16 vCPUs (AMD EPYC, Intel Xeon).", "single point with r²SCAN, 8 runs (249 to 251 atoms): 482 to 1,440 s each on 32 vCPUs (AMD EPYC, Intel Xeon).", "relaxation with r²SCAN, 9 runs (249 atoms): 695 to 2,365 s each on 32 vCPUs (AMD EPYC, Intel Xeon).", "relaxations with a learned potential, and not DFT, 3 runs (249 to 251 atoms): 10 to 15 s each on one shared H100.", "single point with r²SCAN (249 atoms): 84 s on one H100.", "single point with HSE06, 2 runs (249 to 250 atoms): 222 to 259 s each on one H100.", "relaxation with HSE06 (250 atoms): 52 s on one H200.", "single point with HSE06, 3 runs (250 to 251 atoms): 219 to 233 s each on one H200.", "relaxation with HSE06, 6 runs (249 to 250 atoms): 54 to 176 s each on one H100.", "single point with LAK, 5 runs (249 to 251 atoms): 974 to 4,815 s each on 32 vCPUs (AMD EPYC, Intel Xeon).", "survey of an interstitial's places with the learned potential PET-MAD, 2 runs (251 atoms): 118 to 229 s each on 16 vCPUs (AMD EPYC).", "single point with PBEsol, 3 runs (250 to 251 atoms): 487 to 795 s each on 32 vCPUs (AMD EPYC)."]}